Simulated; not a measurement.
{"formula": "Au2Zn", "space_group": "Cmcm", "property": "electric field gradients and quadrupole couplings", "method": {"name": "r²SCAN", "program": "dft", "known_error": "These runs use's own PAW data, which differ from the ground state's."}, "notes": ["The gradients are for atoms at rest. Vzz is the tensor's principal value of largest size. A coupling is the size of eQVzz/h, for the isotope's tabulated quadrupole moment Q (Stone, IAEA, INDC(NDS)-0833, 2021). A site's number counts its element's sites in the structure's order.", "Spin–orbit coupling is left out, which can move the gradients at and beside Au. In our tests it moved some heavy elements' by next to nothing, and Bi's in Bi₂Se₃ by over half."], "caution": "Some of these results are doubtful; see the notes after them.", "values": {"sites": {"Au1": {"Vzz_1e21_V_per_m2": 13.9, "asymmetry": 0.23, "Vzz_axis": "along a", "isotope": "197Au", "quadrupole_coupling_size_MHz": 184, "highest_NQR_line_MHz": 92.6}, "Au2": {"Vzz_1e21_V_per_m2": -6.84, "asymmetry": 0.9, "Vzz_axis": "along c", "isotope": "197Au", "quadrupole_coupling_size_MHz": 90.5, "highest_NQR_line_MHz": 51.0}, "Zn": {"Vzz_1e21_V_per_m2": 1.77, "asymmetry": 0.88, "isotope": "67Zn", "quadrupole_coupling_size_MHz": 5.22, "highest_NQR_line_MHz": 1.41}}}, "structure": {"cell": {"a": 3.742, "b": 12.501, "c": 4.189}, "sites": [["Au", "4c", 0, 0.0751, 0.25], ["Au", "4c", 0, 0.7601, 0.25], ["Zn", "4c", 0, 0.4134, 0.25]], "relaxed_in": "r²SCAN", "starting_structure": "a guess, made by putting other elements into another crystal's structure, and relaxing or resizing it with learned potentials"}, "ground_state": {"method": "r²SCAN", "program": "dft", "energy_above_hull_meV_per_atom": 11, "magnetic_order": "none"}, "notes_on_the_results": {"notes": ["At Au2, a coarser mesh of k-points changes the gradient by 7%.", "By Löwdin's projections in the DFT code, Au1's d orbitals hold 9.78 electrons, and dxy + dx²−y² − (dxz + dyz)/2 − dz² is −0.02, with z along the axis of Vzz; Au2's d orbitals hold 9.77 electrons, and dxy + dx²−y² − (dxz + dyz)/2 − dz² is 0.00, with z along the axis of Vzz. These counts move charge from anions to cations, so they compare only between sites with like neighbours, and to about 0.03 electron. A positive imbalance makes Vzz more positive, but uneven p orbitals, which aren't counted, often outweigh it.", "The gradient at Au1 and Au2 is less sure than the known error says. Those of linear gold(I) were 11 to 38% too small, and those of square-planar gold(III) up to 1.9 mm/s off, most of all where the measured one is near zero.", "At Zn, a coarser mesh of k-points may change the gradient by up to a quarter, or by 0.04 × 10²¹ V/m² where it is small.", "Where the asymmetry is near 1, Vzz's sign and axis say little.", "The remaining notes are on the crystal's structure and ground state.", "Another structure of this formula, one built by analogy with a form of MgAu₂, in space group Immm, lies 6 meV per atom below the crystal."]}, "run_times": {"this_property": ["r²SCAN single point with electric field gradients (6 atoms, 4,200 k-points): 37 s on 4 vCPUs (Intel Xeon).", "r²SCAN single point with electric field gradients on a coarser k-mesh as a check (6 atoms, 1,920 k-points): 23 s on 4 vCPUs (Intel Xeon).", "r²SCAN single point (6 atoms, 900 k-points): 1.7 min on 4 vCPUs (Intel Xeon).", "Together these used 11 vCPU-minutes."]}}